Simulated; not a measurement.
{"formula": "KAcAu2As2", "space_group": "P-3m1", "property": "relaxed structure and formation energy", "method": {"name": "r²SCAN+rVV10", "program": "dft", "known_error": "On compounds with a large volume per atom in our tests, it missed measured formation enthalpies by 0.06 eV per atom and volumes by 1.7% on average."}, "notes": ["A learned potential took the relaxation's first steps, and DFT finished it. No distortion of lower symmetry was looked for, except any that an order of spins or orbitals brings, so the crystal may be unstable against one.", "The values with spin–orbit coupling rest on a further run, with no atom moved. All the others leave it out.", "The hull is built from a list of measured and predicted phases of these elements, in the same method. Most of those were relaxed by a learned potential and then loosely by DFT, which in a few left the potential's cell as it was.", "In our tests the cohesive energies of 22 transition metals missed by 0.4 eV per atom on average, and a compound carries its elements' errors in proportion.", "The formation energy is relative to bcc K, fcc Ac, fcc Au and grey As.", "Our list of phases has no other structure of this formula, so none was compared.", "Actinium has no stable isotope, so this crystal is radioactive."], "caution": "Some of these results are doubtful; see the notes after them.", "structure": {"cell": {"a": 4.501, "c": 8.887}, "sites": [["K", "1a", 0, 0, 0], ["Ac", "1b", 0, 0, 0.5], ["Au", "2d", "1/3", "2/3", 0.2628], ["As", "2d", "1/3", "2/3", 0.728]], "relaxed_in": "r²SCAN+rVV10", "before_relaxation": {"source": "a calculated one from the Alexandria database", "space_group": "P-3m1", "cell": {"a": 4.556, "c": 9.127}, "sites": [["K", "1a", 0, 0, 0], ["Ac", "1b", 0, 0, 0.5], ["Au", "2d", "1/3", "2/3", 0.2682], ["As", "2d", "1/3", "2/3", 0.7212]]}}, "values": {"formation_energy_eV_per_atom": -0.887, "energy_above_hull_meV_per_atom": 0, "cohesive_energy_eV_per_atom": 3.97, "band_gap_eV": 0.0, "states_at_fermi_level_per_eV_per_atom": 0.05, "unenhanced_sommerfeld_coefficient_mJ_per_K2_per_mol_of_atoms": 0.12, "density_g_per_cm3": 8.62, "volume_Å3_per_atom": 25.99, "magnetic_order": "none", "formation_energy_with_spin_orbit_eV_per_atom": -0.888, "band_gap_with_spin_orbit_eV": 0.0, "states_at_fermi_level_with_spin_orbit_per_eV_per_atom": 0.05, "dimensions_of_bonding": 3, "is_polar": false, "nearest_neighbours_Å": {"Au–As": 2.6, "Ac–As": 3.3, "K–Au": 3.49}, "neighbours": {"K": "6 Au at 3.49 Å and 6 As at 3.55 Å [KAs₆ octahedron, angles 79 to 101°]", "Ac": "6 As at 3.30 Å and 6 Au at 3.35 Å [AcAs₆ octahedron, angles 86 to 94°]", "Au": "3 As at 2.60 Å, 3 Ac at 3.35 Å and 3 K at 3.49 Å [AuAs₃ trigonal plane]", "As": "3 Au at 2.60 Å, 3 Ac at 3.30 Å and 3 K at 3.55 Å"}, "lowest_mixture_of_other_formulas": [{"formula": "K3Au3As2", "space_group": "R-3m", "share_of_atoms": 0.444, "formation_energy_eV_per_atom": -0.541, "structure_is_by_analogy": true}, {"formula": "Ac2AuAs3", "space_group": "Pnma", "share_of_atoms": 0.333, "formation_energy_eV_per_atom": -1.226, "structure_is_by_analogy": true}, {"formula": "AcAs", "space_group": "Fm-3m", "share_of_atoms": 0.111, "formation_energy_eV_per_atom": -1.778, "structure_is_by_analogy": true}, {"formula": "Au", "share_of_atoms": 0.111}], "energy_above_that_mixture_meV_per_atom": -40}, "notes_on_the_results": {"notes": ["The states at the Fermi level are averaged over about 0.1 eV. Its bands overlap so little that this average may be what gives it most of them, so they and the Sommerfeld coefficient are only rough.", "Through its 6 As, Ac shares edges with 6 Ac and 6 Au, and corners with 6 Au. Through its 3 As, Au shares edges with 3 Ac, and corners with 3 Ac and 6 Au (Au–As–Au 120°). That count leaves out K.", "No moments survive from a start with parallel spins.", "Any gap is under 0.05 eV, as the valence and conduction bands touch or nearly do.", "With spin–orbit coupling any gap is at most 0.04 eV.", "Its bands, in r²SCAN+rVV10, touch or overlap only slightly, and that functional can close a real gap."]}, "run_times": {"relaxation_and_ground_state": ["The learned potential PET-MAD, first guess at the structure, which DFT may not use (6 atoms): 12 s on 4 vCPUs (AMD EPYC).", "r²SCAN+rVV10 single point, 5 runs (6 atoms): from 9 s (108 k-points, light settings) to 40 s (75 k-points, spin-polarised) on 4 vCPUs (Intel Xeon), summing to 1.8 min.", "r²SCAN+rVV10 relaxation (6 atoms, 196 k-points, 6 steps): 89 s on 4 vCPUs (Intel Xeon).", "r²SCAN+rVV10 single point with band energies, 4 runs (6 atoms, 196 k-points): from 21 s (bands at 40 k-points) to 35 s (bands at 113 k-points) on 4 vCPUs (Intel Xeon), summing to 1.7 min.", "r²SCAN+rVV10 single point with band energies (6 atoms, 196 k-points, bands at 589 k-points): 44 s on 16 vCPUs (Intel Xeon).", "r²SCAN+rVV10 single point with density of states (6 atoms, 196 k-points, 1,568-point k-mesh for the density of states): 17 s on 16 vCPUs (Intel Xeon).", "r²SCAN+rVV10+SOC single point with density of states (6 atoms, 196 k-points, 1,568-point k-mesh for the density of states): 86 s on 16 vCPUs (Intel Xeon).", "r²SCAN+rVV10+SOC single point with band energies (6 atoms, 196 k-points, bands at 11 k-points): 34 s on 16 vCPUs (Intel Xeon).", "Together these used 69 vCPU-minutes."]}}